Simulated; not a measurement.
{"formula": "Ba2CaTe2", "space_group": "P4/mbm", "property": "band gap", "method": {"name": "HSE06, without phonons or spin–orbit coupling, but for the values that name the coupling", "program": "dft", "known_error": "In our tests HSE06 closed several narrow gaps, of up to 0.3 eV, and an optical one of 0.75 eV. A zero can also be false where the real crystal has a lower symmetry."}, "notes": ["The calculation keeps the crystal's symmetry, so it could miss a gap that needs orbitals or charges to order, or atoms to pair."], "caution": "The crystal's structure or ground state is in some doubt; see the notes after the results.", "structure": {"cell": {"a": 8.926, "c": 4.787}, "sites": [["Ba", "4g", 0.1501, 0.6501, 0], ["Ca", "2b", 0, 0, 0.5], ["Te", "4h", 0.3419, 0.8419, 0.5]], "relaxed_in": "r²SCAN+rVV10", "starting_structure": "a calculated one from the Alexandria database"}, "values": {"band_gap_eV": 0.0, "band_gap_with_spin_orbit_eV": 0.0}, "ground_state": {"method": "r²SCAN+rVV10", "program": "dft", "energy_above_hull_meV_per_atom": 71, "band_gap_eV": 0.0, "band_gap_with_spin_orbit_eV": 0.0, "magnetic_order": "none"}, "notes_on_the_results": {"notes": ["The bands touch, cross or nearly do, so any gap is under 0.05 eV.", "The band edges aren't followed once the gap has closed, so how far the bands overlap or have crossed is unknown.", "When HSE06 is made self-consistent with spin–orbit coupling, any gap is still under 0.05 eV.", "The remaining notes are on the crystal's structure and ground state.", "The ground state's bands, in r²SCAN+rVV10, touch or overlap only slightly, and that functional can close a real gap."]}, "run_times": {"this_property": ["HSE06 single point with band energies (10 atoms, 54 k-points, bands at 6 k-points): 31 s on 16 vCPUs (Intel Xeon).", "HSE06+SOC single point with band energies (10 atoms, 54 k-points, bands at 1 k-point): 5.2 min on 16 vCPUs (Intel Xeon).", "Together these used 92 vCPU-minutes."]}}